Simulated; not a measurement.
{"formula": "CaRh6Se8", "space_group": "R-3", "property": "relaxed structure and formation energy", "method": {"name": "r²SCAN", "program": "dft", "known_error": "On compounds other than oxides and halides in our tests, it missed measured formation enthalpies by 0.06 eV per atom and volumes by 1.6% on average. Its competing phases and elements may have used any of our builds. Put on one zero, their energies agreed within 0.13 meV per atom in nine of ten, but about one magnetic run in fifty ended in another state."}, "notes": ["A learned potential took the relaxation's first steps, and DFT finished it. No distortion of lower symmetry was looked for, except any that an order of spins or orbitals brings, so the crystal may be unstable against one.", "The hull is built from a list of measured and predicted phases of these elements, in the same method. Most of those were relaxed by a learned potential and then loosely by DFT, which in a few left the potential's cell as it was.", "In our tests the cohesive energies of 22 transition metals missed by 0.4 eV per atom on average, and a compound carries its elements' errors in proportion.", "The states at the Fermi level are averaged over about 0.1 eV.", "A label such as Se1 counts that element's sites, in the structure's order.", "The formation energy is relative to fcc Ca, fcc Rh and trigonal Se.", "Our list of phases has no other structure of this formula, so none was compared."], "structure": {"cell": {"a": 9.427, "c": 11.563}, "sites": [["Ca", "3a", 0, 0, 0], ["Rh", "18f", 0.0211, 0.1996, 0.3871], ["Se", "6c", 0, 0, 0.2462], ["Se", "18f", 0.0059, 0.3885, 0.2477]], "relaxed_in": "r²SCAN", "before_relaxation": {"source": "a calculated one from the Alexandria database", "space_group": "R-3", "cell": {"a": 9.47, "c": 11.639}, "sites": [["Ca", "3a", 0, 0, 0], ["Rh", "18f", 0.022, 0.2001, 0.3864], ["Se", "6c", 0, 0, 0.2445], ["Se", "18f", 0.0044, 0.3887, 0.2471]]}}, "values": {"formation_energy_eV_per_atom": -0.602, "energy_above_hull_meV_per_atom": 112, "cohesive_energy_eV_per_atom": 4.26, "band_gap_eV": 0.0, "states_at_fermi_level_per_eV_per_atom": 0.56, "unenhanced_sommerfeld_coefficient_mJ_per_K2_per_mol_of_atoms": 1.32, "density_g_per_cm3": 7.22, "volume_Å3_per_atom": 19.78, "magnetic_order": "none", "dimensions_of_bonding": 3, "is_polar": false, "nearest_neighbours_Å": {"Rh–Se": 2.42, "Ca–Se": 2.85}, "neighbours": {"Ca": "8 Se (2 at 2.85 and 6 at 3.13 Å) [CaSe₈ cube]", "Rh": "5 Se at 2.42 to 2.62 Å and 5 Rh (1 at 2.92, 2 at 3.10 and 2 at 3.17 Å)", "Se1": "3 Rh at 2.42 Å and 1 Ca at 2.85 Å", "Se2": "4 Rh at 2.46 to 2.62 Å and 1 Ca at 3.13 Å"}, "lowest_mixture_of_other_formulas": [{"formula": "Rh3Se4", "space_group": "C2/m", "share_of_atoms": 0.817, "formation_energy_eV_per_atom": -0.495, "structure_is_by_analogy": true}, {"formula": "CaSe", "space_group": "Fm-3m", "share_of_atoms": 0.133, "formation_energy_eV_per_atom": -2.324, "structure_is_from": "the Materials Project"}, {"formula": "Rh", "share_of_atoms": 0.05}], "energy_above_that_mixture_meV_per_atom": 112}, "notes_on_the_results": {"notes": ["Through its 8 Se, Ca shares edges with 6 Rh, and corners with 18 Rh. Through its 5 Se, Rh shares edges with 1 Ca and 5 Rh, and corners with 3 Ca and 4 Rh (Rh–Se–Rh 122 to 132°).", "No lower state came from starting with parallel or opposed spins."]}, "run_times": {"relaxation_and_ground_state": ["The learned potential PET-MAD, first guess at the structure, which DFT may not use (15 atoms): 12 s on 4 vCPUs (AMD EPYC).", "r²SCAN single point, 3 runs (15 atoms): from 15 s (108 k-points, light settings) to 30 s (32 k-points, spin-polarised) on 4 vCPUs (Intel Xeon), summing to 70 s.", "r²SCAN single point, 9 runs: from 5 s to 47 s (both of those: 15 atoms, 108 k-points, spin-polarised, light settings) on 16 vCPUs, summing to 3.0 min.", "r²SCAN relaxation (15 atoms, 128 k-points, 7 steps): 22 s on 16 vCPUs (Intel Xeon).", "r²SCAN single point with band energies (15 atoms, 175 k-points, bands at 136 k-points): 32 s on 16 vCPUs (Intel Xeon).", "Together these used 67 vCPU-minutes."]}}